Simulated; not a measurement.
{"formula": "SrLa2Cu2O6", "space_group": "I4/mmm", "property": "relaxed structure and formation energy", "method": {"name": "r²SCAN+U (U = 3 eV on Cu)", "program": "dft", "known_error": "On oxides, oxysalts and halides of mono- and divalent Cu in our tests, each left out of the fit of its elements' energies, it missed measured formation enthalpies by 0.02 eV per atom on average. Its competing phases and elements may have used one too. Put on one zero, their energies agreed within 0.13 meV per atom in nine of ten, but about one magnetic run in fifty ended in another state."}, "notes": ["A learned potential took the relaxation's first steps, and DFT finished it. No distortion of lower symmetry was looked for, except any that an order of spins or orbitals brings, so the crystal may be unstable against one.", "The hull is built from a list of measured and predicted phases of these elements, in the same method. Most of those were relaxed by a learned potential and then loosely by DFT, which in a few left the potential's cell as it was.", "The energies of the metals with a U, and of O₂, F₂ and Cl₂, each have a shift that is fitted to measured formation enthalpies.", "A label such as O1 counts that element's sites, in the structure's order.", "Our list of phases has no other structure of this formula, so none was compared.", "The relaxed crystal is itself among the listed phases, one from the Materials Project.", "Its gap is called direct or indirect in the zone of the magnetic cell, which is twice as large as the crystal's primitive cell and folds its bands.", "In our tests on ten oxides and oxychlorides of divalent Cu, the gap in r²SCAN with a U missed measured ones by 0.4 eV on average, and was from 1.0 too narrow to 0.4 too wide.", "r²SCAN+U can choose the wrong magnetic order, or give one to a crystal that really has none."], "caution": "Some of these results are doubtful; see the notes after them.", "structure": {"cell": {"a": 3.858, "c": 19.824}, "sites": [["Sr", "2a", 0, 0, 0], ["La", "4e", 0, 0, 0.1769], ["Cu", "4e", 0, 0, 0.4105], ["O", "4e", 0, 0, 0.2938], ["O", "8g", 0, 0.5, 0.0882]], "relaxed_in": "r²SCAN+U (U = 3 eV on Cu)", "before_relaxation": {"source": "a calculated one from the Materials Project", "space_group": "I4/mmm", "cell": {"a": 3.878, "c": 19.923}, "sites": [["Sr", "2a", 0, 0, 0], ["La", "4e", 0, 0, 0.1774], ["Cu", "4e", 0, 0, 0.4112], ["O", "4e", 0, 0, 0.2928], ["O", "8g", 0, 0.5, 0.0888]]}}, "values": {"formation_energy_eV_per_atom": -2.591, "energy_above_hull_meV_per_atom": 9, "band_gap_eV": 1.32, "gap_is_direct": false, "least_direct_gap_eV": 1.64, "density_g_per_cm3": 6.62, "volume_Å3_per_atom": 13.41, "magnetic_order": "antiferromagnetic", "kind_of_order_is_decided_in_this_method": true, "net_moment_μB_per_formula_unit": 0.0, "dimensions_of_bonding": 3, "is_polar": false, "nearest_neighbours_Å": {"Cu–O": 1.93, "La–O": 2.32, "Sr–O": 2.6}, "neighbours": {"Sr": "8 O at 2.60 Å [distorted SrO₈ cube]", "La": "9 O (1 at 2.32, 4 at 2.61 and 4 at 2.79 Å)", "Cu": "5 O (4 at 1.93 and 1 at 2.31 Å) [CuO₅ square pyramid]", "O1": "1 Cu at 2.31 Å and 5 La (1 at 2.32 and 4 at 2.79 Å)", "O2": "2 Cu at 1.93 Å (178° apart), 2 Sr at 2.60 Å and 2 La at 2.61 Å"}, "shortest_distances_of_other_pairs_Å": {"La–Cu": 3.23, "Sr–Cu": 3.25, "Sr–La": 3.51, "Cu–Cu": 3.55, "Sr–Sr": 3.86, "La–La": 3.86}, "lowest_mixture_of_other_formulas": [{"formula": "La2CuO4", "space_group": "I4/mmm", "share_of_atoms": 0.636, "formation_energy_eV_per_atom": -2.946, "structure_is_from": "the Materials Project"}, {"formula": "SrCuO2", "space_group": "Cmcm", "share_of_atoms": 0.364, "formation_energy_eV_per_atom": -1.993, "structure_is_from": "the Materials Project"}], "energy_above_that_mixture_meV_per_atom": 9}, "notes_on_the_results": {"notes": ["The formation energy is relative to fcc Sr (ferromagnetic in r²SCAN, unlike the real metal; the moments lower it by about 8 meV per atom), double hcp La, Cu's fitted energy and O₂'s fitted energy.", "Occupations of the d shells' natural orbitals, out of 1 for each spin, with U = 3 eV on Cu: Cu, majority 1.00 × 3, 0.98, 0.97 and minority 1.00 × 3, 0.97, 0.44.", "The electrons with a U may settle in several states, and this is the lowest that a search found in this cell."]}, "run_times": {"relaxation_and_ground_state": ["The learned potential PET-MAD, first guess at the structure, which DFT may not use (11 atoms): 13 s on 4 vCPUs (AMD EPYC).", "r²SCAN+U single point, 10 runs: from 10 s (11 atoms, 243 k-points, light settings) to 69 s (11 atoms, 243 k-points, spin-polarised, light settings) on 4 vCPUs (AMD EPYC), summing to 3.9 min.", "r²SCAN+U single point, 6 runs (spin-polarised): from 12 s (22 atoms, 100 k-points, light settings) to 16 s (22 atoms, 128 k-points) on 16 vCPUs (AMD EPYC), summing to 85 s.", "r²SCAN+U search for the lowest filling of the orbitals, 2 runs (spin-polarised, light settings): 15 s (22 atoms, 15 k-points) and 47 s (11 atoms, 25 k-points) on 4 vCPUs (AMD EPYC).", "r²SCAN+U relaxation, 2 runs (spin-polarised): 25 s (11 atoms, 256 k-points, 7 steps) and 27 s (22 atoms, 128 k-points, 5 steps) on 16 vCPUs (AMD EPYC).", "r²SCAN+U single point with band energies, 2 runs (22 atoms, 128 k-points, spin-polarised): 21 s (bands at 35 k-points) and 26 s (bands at 62 k-points) on 16 vCPUs (AMD EPYC).", "Together these used 69 vCPU-minutes."]}}